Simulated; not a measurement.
{"formula": "Rb3Ca2H4F3", "space_group": "Immm", "property": "electric field gradients and quadrupole couplings", "method": {"name": "r²SCAN", "program": "dft", "known_error": "In our tests on 74 crystals, 83 quadrupole couplings of various elements lay typically 10% from the measured ones, and within 25% four times in five, though small ones can be far off."}, "notes": ["The gradients are for atoms at rest. Vzz is the tensor's principal value of largest size. A coupling is the size of eQVzz/h, for the isotope's tabulated quadrupole moment Q (Stone, IAEA, INDC(NDS)-0833, 2021). A site's number counts its element's sites in the structure's order.", "Our tests had no ²H.", "The remaining notes are on the crystal's structure and ground state.", "The gap in r²SCAN is typically 20 to 30% too narrow, by our tests."], "caution": "Some of these results are doubtful; see the notes after them.", "values": {"sites": {"Rb1": {"Vzz_1e21_V_per_m2": -0.146, "asymmetry": 0.86, "Vzz_axis": "along b", "isotope": "87Rb", "quadrupole_coupling_size_MHz": 0.472, "highest_NQR_line_MHz": 0.264}, "Rb2": {"Vzz_1e21_V_per_m2": -1.24, "asymmetry": 0.33, "Vzz_axis": "along c (towards a neighbouring H)", "isotope": "87Rb", "quadrupole_coupling_size_MHz": 4.0, "highest_NQR_line_MHz": 2.03}, "Ca": {"Vzz_1e21_V_per_m2": 1.17, "asymmetry": 0.78, "isotope": "43Ca", "quadrupole_coupling_size_MHz": 1.16, "highest_NQR_line_MHz": 0.232}, "H1": {"Vzz_1e21_V_per_m2": 0.2, "asymmetry": 0.02, "isotope": "2H", "quadrupole_coupling_size_MHz": 0.014, "highest_NQR_line_MHz": 0.011}, "H2": {"Vzz_1e21_V_per_m2": 0.43, "asymmetry": 0.02, "isotope": "2H", "quadrupole_coupling_size_MHz": 0.03, "highest_NQR_line_MHz": 0.022}, "F1": {"Vzz_1e21_V_per_m2": -0.61, "asymmetry": 0.7}, "F2": {"Vzz_1e21_V_per_m2": -0.42, "asymmetry": 0.69}}}, "structure": {"cell": {"a": 4.461, "b": 4.462, "c": 23.573}, "sites": [["Rb", "2a", 0, 0, 0], ["Rb", "4i", 0, 0, 0.1848], ["Ca", "4i", 0, 0, 0.4054], ["H", "4i", 0, 0, 0.3076], ["H", "4j", 0.5, 0, 0.4059], ["F", "2c", 0.5, 0.5, 0], ["F", "4j", 0.5, 0, 0.093]], "relaxed_in": "r²SCAN", "starting_structure": "a calculated one from the Alexandria database"}, "ground_state": {"method": "r²SCAN", "program": "dft", "energy_above_hull_meV_per_atom": 1, "magnetic_order": "none"}, "notes_on_the_results": {"notes": ["Where the asymmetry is near 1, Vzz's sign and axis say little."]}, "run_times": {"this_property": ["r²SCAN single point with electric field gradients (12 atoms, 200 k-points): 10 s on 4 vCPUs (Intel Xeon)."]}}